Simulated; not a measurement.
{"formula": "RbF2", "space_group": "I4/mmm", "property": "Bader charges", "method": {"name": "r²SCAN, with Bader's analysis of the density", "program": "our DFT code", "known_error": "In our tests on over 100 crystals, our DFT code's and VASP's mean charges of an element differed by 0.01 e in the median, and by about 0.3 e at most, in perchlorates, where our DFT code's match a calculation with all the electrons."}, "notes": ["A Bader charge is not an oxidation state: in a salt it's usually smaller, and in an alloy it also counts how the atoms share the space.", "Our own script averages the atoms' charges, and gives any maximum of the density on a bond between two like atoms of a non-metal or metalloid to those atoms.", "The remaining notes are on the crystal's structure and ground state.", "Where the moments lie on non-metals, the gap in r²SCAN can be far narrower than a hybrid functional's.", "r²SCAN can choose the wrong magnetic order, or give one to a crystal that really has none."], "caution": "The crystal's structure or ground state is in some doubt; see the notes after the results.", "values": {"mean_charges_e": {"Rb": 0.92, "F": -0.46}, "mean_basin_volumes_Å3": {"Rb": 24.6, "F": 16.6}}, "structure": {"cell": {"a": 3.888, "c": 7.641}, "sites": [["Rb", "2a", 0, 0, 0], ["F", "4e", 0, 0, 0.3724]], "relaxed_in": "r²SCAN", "starting_structure": "a calculated one from the Alexandria database"}, "ground_state": {"method": "r²SCAN", "program": "our DFT code", "energy_above_hull_meV_per_atom": 0, "magnetic_order": "antiferromagnetic", "kind_of_order_is_decided_in_this_method": false}, "notes_on_the_results": {"notes": ["The remaining notes are on the crystal's structure and ground state.", "The magnetic order is undecided, since the lowest states are too close to rank with confidence.", "The gap depends on the order: in r²SCAN and on the same k-points, another state, with a net moment of 1.0 μB per formula unit, has a gap that is 0.14 eV narrower."]}, "run_times": {"this_property": ["Our DFT code, r²SCAN single point with Bader charges (6 atoms, 500 k-points, spin-polarised): 9 s on 16 vCPUs (Intel Xeon)."]}}